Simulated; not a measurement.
{"material": "amorphous SiO₂/largely crystalline HfO₂ with an oxide layer of 50% Nb and 50% Sc, at 10.9×10¹⁴ cations/cm²", "family": "thinner and thicker dipole layers between amorphous silica and largely crystalline hafnia", "design": {"dopant": "Nb", "codopant": "Sc", "share": 50, "cations": 12}, "added_cations_1e14_per_cm2": {"Nb": 5.44, "Sc": 5.44}, "method": "Learned potentials made this structure. NEP89 quenched the two films, and PET-MAD relaxed them, and then, with every mass set to 25 u, melted the middle of the stack at 5000 K, held it at 3200 K for 4.5 ps, cooled it to 1400 K in 9 ps and then to 100 K, and relaxed it. r²SCAN at 500 eV (PAW, Γ point, dipole correction) then relaxed it for up to 12 steps, towards 0.12 eV/Å. Atoms tagged 0 stayed where the potentials put them, and those tagged 2 moved as one body. The undoped stacks' and crystalline oxides' values were calculated beforehand in the DFT code, with the same PAW files. A threshold shift is the vacuum step of a blank, which is the same stack with a layer of HfO₂, less this stack's. The blank's layer has as many cations as this one. What HSE06 adds to the blank is taken from a blank with eight. No cell was tested for whether bonds still join the silica to the hafnia.", "check_against_measurements": "At this dose the method failed its check. With La, Al and Y, mean shifts from the blank were 0.37 V off, where predicting no shift gives 0.29, though the three came out in the measured order. From the stack with no layer, which wasn't the check's zero, they were 0.20 V off. The measured values were interpolated or scaled from other doses, and the other elements and quantities are unchecked at this one. No measured shift was compared for Nb. Measured with Sc alone, in other stacks: −0.05 V for a whole film of its oxide, with fixed charge taken out (Adachi et al., ECS Transactions 11(4), 157, 2007).", "limits": "There is no silicon channel, gate metal or fixed charge, and the layer was put at the interface by hand. The potentials have no explicit long-range electrostatics. PET-MAD's energies favour large dipoles more than r²SCAN's do, so it probably exaggerates differences between layers. The slab's free faces can set its gap. The melt's height is fixed by an assumed volume for each oxide, which the added thickness mostly repeats.", "note": "This is one small glass. Its step scatters from glass to glass by 0.6 to 1.2 V, depending on the layer, so only the mean of many is a prediction. A state's shares are as the DFT code divides it among the atoms, and another division would give other shares.", "zero_of_the_shifts": "The blank only adds HfO₂ to HfO₂, which should shift nothing, yet its vacuum step lies 0.41 ± 0.05 V from that of the stack with no layer, for an unknown cause. So the zero of these shifts is unsure by about that much, and those from the blank were mostly more negative than the measured ones. This layer's mean shift is negative from the blank and positive from the stack with no layer, so the calculation doesn't show which way it moves a threshold.", "threshold_shift_of_all_cells_V": {"mean": -0.199, "standard_error": 0.065, "cells": 128, "mean_from_the_stack_with_no_layer": 0.211}, "r2SCAN": {"vacuum_step_hafnia_less_silica_eV": -1.237, "slab_gap_eV": 3.157, "highest_filled_state_shares": {"Si": 0.0, "O": 0.95, "Hf": 0.05, "Nb": 0.0, "Sc": 0.0}, "lowest_empty_state_shares": {"Si": 0.0, "O": 0.31, "Hf": 0.02, "Nb": 0.59, "Sc": 0.08}, "threshold_shift_V": -0.216, "largest_force_left_eV_per_angstrom": 0.098, "dopants": {"Nb": {"effective_coordination_number": 4.5, "oxygen_bond_angstrom": 1.909, "share_of_its_oxygens_on_Si": 0.19, "share_of_its_oxygens_on_Hf": 0.46}, "Sc": {"effective_coordination_number": 4.75, "oxygen_bond_angstrom": 2.064, "share_of_its_oxygens_on_Si": 0.12, "share_of_its_oxygens_on_Hf": 0.54}}, "Si_O_Si_bridges": 44, "oxygens_on_one_Si": 8, "O_O_bonds": 0}, "structure_from_the_learned_potentials": {"cell_angstrom": [10.5, 10.5, 31.0], "elements": "Si O Si O O O O O O Si O O Si O O O Si O O O Si O O O Si O O O O O Si O Si Si Si Si Si Si O O O O O Si Si O O O Si O O Si O Si Si O O Si O Si O O O O Si O O O O O Si O O O O Hf O O O O Hf O O Hf O Hf Hf O O O O O Hf O Hf O Hf O Hf Hf Hf O Hf O Hf O Hf O Hf O O Hf O O Hf O Hf O O O O O O Hf Hf Hf Hf O O O O Hf O O O O O O O O O Hf O O O Nb Nb O Nb O O O Nb O O O Nb Sc O Nb Sc O O Sc O O O O O Sc O O O O O O O Sc Sc O", "tags": "110101100111101110000000111110101111000111001001001010011001101110010001122221121222121211112112111212122211222112112211121112211222222211112212111111111111111111111111111111111111", "positions_angstrom": [[0.869, 6.341, 12.818], [8.647, 10.488, 14.795], [9.562, 9.841, 6.739], [7.368, 5.355, 12.961], [8.583, 8.67, 6.131], [9.803, 9.217, 12.688], [0.707, 1.794, 14.868], [3.155, 3.699, 8.294], [9.185, 4.072, 6.034], [3.63, 5.542, 11.784], [2.463, 0.681, 10.092], [2.246, 6.616, 19.579], [7.654, 7.71, 9.976], [2.905, 9.26, 8.027], [3.578, 8.77, 10.373], [5.78, 2.876, 10.468], [2.424, 9.617, 9.61], [1.441, 1.63, 7.73], [7.373, 2.01, 6.214], [2.531, 6.176, 7.744], [7.741, 3.559, 6.665], [5.068, 5.57, 8.024], [2.299, 7.861, 5.804], [6.284, 1.317, 8.485], [1.724, 1.868, 10.958], [1.199, 3.033, 9.968], [8.97, 8.568, 10.38], [4.853, 6.029, 14.691], [0.808, 7.427, 11.63], [8.574, 0.166, 7.756], [4.326, 0.231, 13.181], [7.752, 3.458, 8.321], [4.788, 8.315, 11.334], [7.033, 2.418, 9.454], [4.684, 2.821, 11.698], [9.161, 2.308, 11.616], [7.122, 0.737, 7.229], [2.515, 6.272, 6.126], [0.587, 4.054, 7.75], [3.08, 2.612, 11.518], [5.086, 1.613, 12.747], [3.499, 5.481, 10.169], [2.121, 0.061, 5.826], [1.067, 1.28, 6.161], [8.583, 5.321, 11.858], [4.037, 5.784, 5.65], [10.129, 0.573, 5.826], [0.892, 9.323, 10.128], [3.575, 5.255, 8.578], [0.416, 9.106, 7.251], [9.631, 6.729, 19.776], [7.108, 8.424, 6.83], [9.06, 3.906, 11.265], [5.492, 5.781, 6.463], [1.964, 9.177, 6.701], [6.238, 8.107, 10.667], [4.987, 9.507, 12.406], [1.657, 3.068, 8.466], [7.347, 8.009, 8.389], [9.675, 9.371, 14.327], [8.083, 6.23, 10.578], [6.373, 9.893, 6.671], [4.317, 6.972, 12.107], [2.164, 5.406, 12.479], [10.356, 8.68, 11.223], [0.985, 2.749, 5.452], [1.237, 5.369, 5.578], [8.223, 1.752, 10.363], [6.233, 7.219, 6.197], [6.572, 4.59, 6.137], [0.334, 4.105, 6.149], [4.277, 10.339, 14.765], [9.508, 9.312, 19.828], [2.431, 8.222, 23.728], [0.668, 3.289, 25.543], [4.18, 7.109, 24.014], [5.926, 5.702, 23.529], [0.675, 1.594, 21.819], [2.52, 3.768, 18.994], [7.684, 0.482, 25.48], [5.985, 10.441, 21.487], [4.176, 3.293, 25.541], [0.675, 0.48, 25.486], [4.174, 1.858, 24.016], [9.42, 1.675, 19.882], [0.68, 7.106, 24.021], [9.48, 5.609, 21.457], [7.672, 3.292, 25.539], [4.213, 1.426, 18.176], [1.417, 5.062, 16.593], [4.124, 9.508, 21.483], [4.323, 1.502, 21.793], [9.423, 4.442, 25.116], [6.468, 1.173, 16.519], [7.563, 2.635, 20.126], [2.419, 0.445, 23.531], [9.492, 0.217, 21.389], [3.498, 4.004, 21.463], [0.752, 2.684, 19.892], [2.422, 4.441, 25.116], [2.424, 0.086, 21.54], [5.924, 2.973, 23.721], [4.117, 7.984, 19.985], [4.173, 5.733, 25.482], [0.67, 1.855, 24.014], [4.187, 8.541, 25.543], [0.635, 8.071, 19.886], [0.726, 6.881, 21.843], [5.925, 4.443, 25.11], [7.68, 8.542, 25.541], [5.931, 8.225, 23.719], [7.929, 8.039, 20.084], [2.814, 7.119, 16.603], [9.423, 5.702, 23.535], [2.38, 5.573, 21.43], [6.272, 0.959, 19.742], [9.433, 9.694, 25.112], [9.434, 8.223, 23.727], [3.899, 6.93, 21.681], [7.4, 6.7, 18.437], [8.305, 4.178, 20.963], [0.685, 8.538, 25.548], [0.739, 9.628, 14.754], [4.1, 2.739, 20.169], [3.063, 5.414, 17.9], [7.676, 1.858, 24.01], [5.933, 9.691, 25.111], [7.911, 6.926, 21.758], [7.623, 1.573, 21.876], [5.928, 0.449, 23.529], [7.671, 5.734, 25.488], [7.68, 7.108, 24.015], [4.177, 0.482, 25.484], [2.421, 2.97, 23.731], [9.429, 0.448, 23.524], [2.417, 5.697, 23.533], [6.229, 8.067, 15.963], [0.757, 9.501, 21.508], [7.629, 3.602, 18.162], [9.281, 8.06, 15.304], [0.674, 5.73, 25.493], [2.432, 9.691, 25.116], [4.608, 4.274, 17.19], [9.422, 2.976, 23.723], [2.505, 9.944, 16.462], [7.832, 7.646, 16.722], [0.83, 6.961, 16.247], [0.235, 1.655, 11.687], [2.736, 0.254, 18.147], [2.436, 9.343, 19.531], [1.226, 1.384, 17.853], [2.945, 2.096, 15.816], [2.021, 0.536, 14.814], [0.651, 4.341, 21.012], [6.001, 8.74, 20.017], [4.47, 9.284, 17.891], [9.0, 4.365, 17.162], [7.916, 1.771, 14.865], [7.233, 5.476, 16.186], [6.292, 5.059, 14.52], [6.13, 5.094, 18.306], [0.622, 8.057, 17.732], [6.109, 3.212, 14.862], [4.878, 2.412, 16.328], [8.43, 2.09, 13.022], [10.363, 3.667, 18.219], [4.657, 6.384, 18.79], [4.662, 4.355, 12.322], [1.079, 6.908, 14.329], [6.183, 10.413, 17.997], [7.81, 9.131, 17.826], [9.874, 5.734, 12.772], [2.687, 0.46, 12.994], [5.784, 3.712, 19.817], [9.244, 3.239, 15.763], [2.412, 1.38, 20.001], [9.567, 6.17, 16.825], [4.192, 8.545, 16.055], [1.127, 2.908, 16.475], [7.794, 9.557, 21.617]]}, "structure_after_r2SCAN": {"cell_angstrom": [10.5, 10.5, 31.0], "elements": "Si O Si O O O O O O Si O O Si O O O Si O O O Si O O O Si O O O O O Si O Si Si Si Si Si Si O O O O O Si Si O O O Si O O Si O Si Si O O Si O Si O O O O Si O O O O O Si O O O O Hf O O O O Hf O O Hf O Hf Hf O O O O O Hf O Hf O Hf O Hf Hf Hf O Hf O Hf O Hf O Hf O O Hf O O Hf O Hf O O O O O O Hf Hf Hf Hf O O O O Hf O O O O O O O O O Hf O O O Nb Nb O Nb O O O Nb O O O Nb Sc O Nb Sc O O Sc O O O O O Sc O O O O O O O Sc Sc O", "tags": "110101100111101110000000111110101111000111001001001010011001101110010001122221121222121211112112111212122211222112112211121112211222222211112212111111111111111111111111111111111111", "positions_angstrom": [[1.009, 6.384, 12.662], [9.077, 10.663, 14.702], [9.562, 9.841, 6.739], [7.544, 5.42, 12.745], [8.583, 8.67, 6.131], [10.048, 9.307, 12.554], [1.085, 1.877, 14.66], [3.155, 3.699, 8.294], [9.185, 4.072, 6.034], [3.74, 5.601, 11.753], [2.624, 0.745, 10.04], [2.752, 6.776, 19.266], [7.79, 7.69, 9.923], [2.905, 9.26, 8.027], [3.739, 8.84, 10.318], [5.871, 2.977, 10.409], [2.556, 9.676, 9.59], [1.441, 1.63, 7.73], [7.373, 2.01, 6.214], [2.531, 6.176, 7.744], [7.741, 3.559, 6.665], [5.068, 5.57, 8.024], [2.299, 7.861, 5.804], [6.284, 1.317, 8.485], [1.866, 1.897, 10.934], [1.286, 3.073, 9.986], [9.058, 8.634, 10.304], [5.214, 6.278, 14.595], [0.873, 7.39, 11.411], [8.574, 0.166, 7.756], [4.642, 0.274, 13.029], [7.752, 3.458, 8.321], [4.938, 8.328, 11.265], [7.079, 2.412, 9.431], [4.808, 2.911, 11.653], [9.312, 2.313, 11.489], [7.122, 0.737, 7.229], [2.515, 6.272, 6.126], [0.587, 4.054, 7.75], [3.205, 2.666, 11.508], [5.308, 1.704, 12.645], [3.575, 5.527, 10.15], [2.121, 0.061, 5.826], [1.067, 1.28, 6.161], [8.805, 5.321, 11.708], [4.037, 5.784, 5.65], [10.129, 0.573, 5.826], [1.02, 9.411, 10.07], [3.575, 5.255, 8.578], [0.416, 9.106, 7.251], [10.144, 6.907, 19.481], [7.108, 8.424, 6.83], [9.281, 3.908, 11.119], [5.492, 5.781, 6.463], [1.964, 9.177, 6.701], [6.372, 7.926, 10.668], [5.304, 9.569, 12.231], [1.657, 3.068, 8.466], [7.347, 8.009, 8.389], [10.012, 9.504, 14.173], [8.364, 6.232, 10.417], [6.373, 9.893, 6.671], [4.346, 7.063, 12.09], [2.272, 5.395, 12.405], [10.48, 8.713, 11.092], [0.985, 2.749, 5.452], [1.237, 5.369, 5.578], [8.309, 1.751, 10.288], [6.233, 7.219, 6.197], [6.572, 4.59, 6.137], [0.334, 4.105, 6.149], [4.662, 10.396, 14.602], [10.045, 9.494, 19.555], [2.996, 8.416, 23.409], [1.233, 3.483, 25.224], [4.745, 7.302, 23.696], [6.491, 5.896, 23.21], [1.215, 1.788, 21.513], [3.003, 3.893, 18.639], [8.25, 0.676, 25.161], [6.51, 10.627, 21.176], [4.741, 3.487, 25.223], [1.24, 0.674, 25.167], [4.739, 2.051, 23.698], [9.951, 1.843, 19.573], [1.245, 7.3, 23.703], [10.015, 5.779, 21.148], [8.237, 3.485, 25.22], [4.696, 1.582, 17.912], [1.867, 5.212, 16.311], [4.654, 9.693, 21.159], [4.882, 1.691, 21.475], [9.988, 4.635, 24.798], [6.881, 1.303, 16.27], [8.098, 2.799, 19.801], [2.984, 0.639, 23.213], [10.016, 0.406, 21.084], [3.989, 4.173, 21.097], [1.276, 2.873, 19.6], [2.987, 4.634, 24.798], [2.945, 0.254, 21.243], [6.489, 3.167, 23.403], [4.638, 8.177, 19.643], [4.738, 5.926, 25.164], [1.235, 2.049, 23.696], [4.752, 8.734, 25.224], [1.146, 8.245, 19.626], [1.266, 7.078, 21.529], [6.49, 4.636, 24.792], [8.245, 8.735, 25.222], [6.496, 8.419, 23.401], [8.456, 8.224, 19.806], [3.22, 7.275, 16.344], [9.988, 5.895, 23.217], [2.918, 5.769, 21.13], [6.795, 1.135, 19.424], [9.998, 9.887, 24.793], [9.999, 8.417, 23.409], [4.452, 7.106, 21.336], [7.879, 6.83, 18.224], [8.859, 4.355, 20.6], [1.25, 8.732, 25.23], [1.082, 9.681, 14.608], [4.63, 2.895, 19.841], [3.524, 5.57, 17.599], [8.241, 2.051, 23.692], [6.498, 9.884, 24.793], [8.458, 7.105, 21.473], [8.171, 1.76, 21.557], [6.493, 0.642, 23.21], [8.236, 5.928, 25.17], [8.245, 7.302, 23.697], [4.742, 0.676, 25.166], [2.986, 3.163, 23.412], [9.994, 0.642, 23.206], [2.982, 5.891, 23.214], [6.663, 8.286, 15.797], [1.279, 9.688, 21.246], [8.089, 3.724, 17.827], [9.576, 8.172, 15.059], [1.239, 5.924, 25.174], [2.997, 9.885, 24.798], [5.077, 4.42, 16.916], [9.987, 3.169, 23.404], [2.893, 10.039, 16.264], [8.262, 7.787, 16.51], [1.252, 7.13, 16.016], [0.37, 1.62, 11.624], [3.203, 0.427, 17.893], [2.918, 9.514, 19.26], [1.682, 1.54, 17.6], [3.356, 2.187, 15.574], [2.36, 0.595, 14.654], [1.189, 4.548, 20.691], [6.524, 8.934, 19.684], [4.903, 9.455, 17.652], [9.478, 4.514, 16.881], [8.283, 1.916, 14.762], [7.678, 5.662, 15.937], [6.601, 5.225, 14.383], [6.596, 5.248, 18.043], [1.05, 8.25, 17.466], [6.463, 3.374, 14.655], [5.276, 2.535, 16.088], [8.569, 2.158, 12.882], [10.842, 3.807, 17.926], [5.138, 6.577, 18.428], [4.786, 4.438, 12.284], [1.33, 7.073, 14.088], [6.67, 10.5, 17.732], [8.342, 9.27, 17.619], [10.04, 5.723, 12.705], [2.997, 0.42, 12.84], [6.309, 3.888, 19.547], [9.698, 3.421, 15.461], [2.928, 1.547, 19.714], [10.029, 6.324, 16.599], [4.63, 8.637, 15.824], [1.588, 3.065, 16.208], [8.316, 9.74, 21.317]]}, "run_times": ["melt and quench of 2 cells with the learned potential PET-MAD, 64 runs (180 atoms): 2,268 to 5,567 s each on 4 vCPUs (AMD EPYC, Intel Xeon).", "r²SCAN relaxation, 128 runs (180 atoms): 93 to 1,139 s each on 16 vCPUs (AMD EPYC, Intel Xeon).", "HSE06 single point, 4 runs (180 atoms): 490 to 1,133 s each on 16 vCPUs (AMD EPYC, Intel Xeon)."]}